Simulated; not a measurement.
{"series": "Exchange of X in RhX3 with NH3, in the gas", "what_changes": "the ligand X", "about": "These values are gathered from the members' own records, and the series may have further members that aren't given here. A pair of members is compared in the methods that have both. The methods disagree on it if two put it in opposite orders, each by more than any stated margin, and it's otherwise too close to tell if one is within that margin. Signs are counted likewise. A percentage is null where the mean size is within the margin. Agreement between methods doesn't show that they're right.", "quantities": [{"quantity": "the reaction's enthalpy at 298 K, in kJ/mol", "methods_and_checks": ["Single points, in Gaussian bases, on PBE0-D3(BJ) structures, with shared vibrational and spin–orbit terms. CCSD(T) is in a triple-zeta basis, with MP2's correction to quadruple zeta. A member may never have been made. The check that follows covers only the members that are marked as within it. On 30 measured exchange enthalpies (nearly all the mean, per ligand, of replacing all of a centre's halides, methyls or hydrides with HF or water), ωB97M-V is off by a mean of 5 kJ/mol (11%), and passes the marks that were set beforehand."], "members": [{"member": "Rh(allyl)3 (X = allyl, allyl)", "ωB97M-V": 81.9, "PBE0-D3(BJ)": 80.9, "r²SCAN-D4": 75.0, "ωB97M(2)": 90.8, "CCSD(T)": 81.3}, {"member": "RhF3 (X = F)", "note": "The methods disagree on the spin of RhF2(NH2): the singlet is lower in ωB97M(2). Every value is for the triplet. The DFT code warned of RhF3 in CCSD(T) (reference not lowest), so that method's value is less sure. CCSD(T) is unsure for RhF2(NH2), whose T1 diagnostic is 0.048.", "ωB97M-V": -57.7, "PBE0-D3(BJ)": -56.2, "r²SCAN-D4": -42.2, "ωB97M(2)": -59.2, "CCSD(T)": -64.5}, {"member": "RhCl3 (X = Cl)", "note": "The methods disagree on the spin of RhCl3: the triplet is lower in PBE0-D3(BJ) and r²SCAN-D4. Every value is for the singlet. In ωB97M-V the triplet of RhCl2(NH2) is only 1 kJ/mol higher, which is too little to be sure of its spin.", "ωB97M-V": 8.9, "PBE0-D3(BJ)": 1.6, "r²SCAN-D4": 2.0, "ωB97M(2)": -0.8, "CCSD(T)": -10.5}, {"member": "RhBr3 (X = Br)", "note": "The methods disagree on the spin of RhBr3: the triplet is lower in PBE0-D3(BJ) and r²SCAN-D4. Every value is for the singlet. The methods disagree on the spin of RhBr3: the quintet is lower in r²SCAN-D4. Every value is for the singlet. In ωB97M-V the triplet of RhBr2(NH2) is only 6 kJ/mol higher, which is too little to be sure of its spin.", "ωB97M-V": 40.4, "PBE0-D3(BJ)": 34.6, "r²SCAN-D4": 32.5, "ωB97M(2)": 38.3, "CCSD(T)": 26.9}, {"member": "RhI3 (X = I)", "note": "In ωB97M-V the triplet of RhI2(NH2) is only 17 kJ/mol higher, which is too little to be sure of its spin.", "ωB97M-V": 86.3, "PBE0-D3(BJ)": 81.3, "r²SCAN-D4": 74.8, "ωB97M(2)": 93.4, "CCSD(T)": 81.6}, {"member": "Rh(OAc)3 (X = OAc, acetato)", "ωB97M-V": 107.1, "PBE0-D3(BJ)": 95.9, "r²SCAN-D4": 102.1, "ωB97M(2)": 105.2, "CCSD(T)": 98.2}, {"member": "Rh(acac)3 (X = acac, acetylacetonato)", "ωB97M-V": 148.1, "PBE0-D3(BJ)": 139.0, "r²SCAN-D4": 152.4, "ωB97M(2)": 157.0}, {"member": "Rh(tfac)3 (X = tfac, trifluoroacetylacetonato)", "ωB97M-V": 155.5, "PBE0-D3(BJ)": 147.6, "r²SCAN-D4": 162.5, "ωB97M(2)": 164.4}, {"member": "Rh(hfac)3 (X = hfac, hexafluoroacetylacetonato)", "ωB97M-V": 151.9, "PBE0-D3(BJ)": 145.4, "r²SCAN-D4": 161.4, "ωB97M(2)": 161.2}, {"member": "Rh(thd)3 (X = thd, 2,2,6,6-tetramethyl-3,5-heptanedionato)", "ωB97M-V": 164.0, "PBE0-D3(BJ)": 154.0, "r²SCAN-D4": 164.2, "ωB97M(2)": 171.7}, {"member": "Rh(acnac)3 (X = acnac, 4-methylamino-3-penten-2-onato)", "ωB97M-V": 157.2, "PBE0-D3(BJ)": 145.5, "r²SCAN-D4": 153.7, "ωB97M(2)": 169.2}, {"member": "Rh(Me-amd)3 (X = Me-amd, N,N'-dimethylacetamidinato)", "ωB97M-V": 122.8, "PBE0-D3(BJ)": 119.4, "r²SCAN-D4": 113.1, "ωB97M(2)": 125.8}, {"member": "Rh(iPr-amd)3 (X = iPr-amd, N,N'-diisopropylacetamidinato)", "ωB97M-V": 148.3, "PBE0-D3(BJ)": 131.2, "r²SCAN-D4": 121.8, "ωB97M(2)": 144.5}, {"member": "Rh(dmap)3 (X = dmap, 1-dimethylamino-2-propoxo)", "ωB97M-V": 73.3, "PBE0-D3(BJ)": 58.8, "r²SCAN-D4": 68.1, "ωB97M(2)": 78.0}], "agreement": {"margin": 4.0, "all methods": {"on_each_member's_sign": {"agree": 13, "disagree": 1}, "on_each_pair's_order": {"agree": 80, "disagree": 2, "too_close_to_tell": 9}}, "PBE0-D3(BJ) against ωB97M-V": {"on_each_member's_sign": {"agree": 13, "disagree": 0, "too_close_to_tell": 1}, "on_each_pair's_order": {"agree": 84, "disagree": 0, "too_close_to_tell": 7}, "mean_difference": -7.79, "mean_absolute_difference_as_percent_of_the_mean_size": 7.4, "mean_absolute_difference_in_changes_between_members_as_percent_of_their_mean_size": 8.1}, "r²SCAN-D4 against ωB97M-V": {"on_each_member's_sign": {"agree": 13, "disagree": 0, "too_close_to_tell": 1}, "on_each_pair's_order": {"agree": 81, "disagree": 1, "too_close_to_tell": 9}, "mean_difference": -3.33, "mean_absolute_difference_as_percent_of_the_mean_size": 8.0, "mean_absolute_difference_in_changes_between_members_as_percent_of_their_mean_size": 16.0}, "ωB97M(2) against ωB97M-V": {"on_each_member's_sign": {"agree": 13, "disagree": 0, "too_close_to_tell": 1}, "on_each_pair's_order": {"agree": 84, "disagree": 0, "too_close_to_tell": 7}, "mean_difference": 3.68, "mean_absolute_difference_as_percent_of_the_mean_size": 6.0, "mean_absolute_difference_in_changes_between_members_as_percent_of_their_mean_size": 10.1}, "CCSD(T) against ωB97M-V": {"on_each_member's_sign": {"agree": 5, "disagree": 1}, "on_each_pair's_order": {"agree": 14, "disagree": 0, "too_close_to_tell": 1}, "mean_difference": -8.98, "mean_absolute_difference_as_percent_of_the_mean_size": 14.1, "mean_absolute_difference_in_changes_between_members_as_percent_of_their_mean_size": 11.2}}}, {"quantity": "the saddle point's enthalpy over the separate reactants at 298 K, in kJ/mol", "methods_and_checks": ["Single points, in Gaussian bases, on PBE0-D3(BJ) structures, with shared vibrational and spin–orbit terms. CCSD(T) is in a triple-zeta basis, with MP2's correction to quadruple zeta. A member may never have been made. The check that follows covers only the members that are marked as within it. A check on 9 measured activation energies (of β-hydride elimination from alkyls of B, Al and Ga, and of the decay of SiH4, Si2H6 and GeH4) missed its marks, as only 5 gave a saddle in PBE0. With ωB97M-V added for such saddles, 9 of the same cases give one, and ωB97M-V is off by a mean of 10 kJ/mol (6.3%), and most on Si2H6, whose saddle lies under its products. Its changes between like molecules are 83% off, and too few are clear for a verdict. Any complex of the two reactants isn't calculated here. Where a Lewis acid meets a base such as NH3 or H2O, the barrier from their complex can be higher by 100 kJ/mol or more."], "members": [{"member": "Rh(allyl)3 (X = allyl, allyl)", "ωB97M-V": 144.5, "PBE0-D3(BJ)": 133.5, "r²SCAN-D4": 130.2, "ωB97M(2)": 156.2, "CCSD(T)": 148.8}, {"member": "RhF3 (X = F)", "note": "PBE0-D3(BJ) gave no saddle here that could be followed down to both sides, so for this barrier the structures and vibrations of the saddle and the reactants are ωB97M-V's. The saddle lies below the separate reactants, which first bind to each other. In enthalpy the saddle lies below the separate products, so parting those takes more than this barrier. The methods disagree on the spin of RhF2(NH2): the singlet is lower in ωB97M(2). Every value is for the triplet. The DFT code warned of RhF3 in CCSD(T) (reference not lowest), so that method's value is less sure. Its own record has more doubts.", "ωB97M-V": -65.4, "PBE0-D3(BJ)": -65.8, "r²SCAN-D4": -60.0, "ωB97M(2)": -59.3, "CCSD(T)": -68.1}, {"member": "RhI3 (X = I)", "note": "In enthalpy the saddle lies below the separate products, so parting those takes more than this barrier. In ωB97M-V the triplet of RhI2(NH2) is only 17 kJ/mol higher, which is too little to be sure of its spin.", "ωB97M-V": 58.4, "PBE0-D3(BJ)": 59.7, "r²SCAN-D4": 59.3, "ωB97M(2)": 63.6, "CCSD(T)": 58.2}, {"member": "Rh(acac)3 (X = acac, acetylacetonato)", "note": "In enthalpy the saddle lies below the separate products, so parting those takes more than this barrier. ", "ωB97M-V": 103.1, "PBE0-D3(BJ)": 104.1, "r²SCAN-D4": 113.0, "ωB97M(2)": 109.5}, {"member": "Rh(thd)3 (X = thd, 2,2,6,6-tetramethyl-3,5-heptanedionato)", "note": "In enthalpy the saddle lies below the separate products, so parting those takes more than this barrier. ", "ωB97M-V": 110.9, "PBE0-D3(BJ)": 116.8, "r²SCAN-D4": 125.2, "ωB97M(2)": 121.3}, {"member": "Rh(acnac)3 (X = acnac, 4-methylamino-3-penten-2-onato)", "note": "In enthalpy the saddle lies below the separate products, so parting those takes more than this barrier.", "ωB97M-V": 55.5, "PBE0-D3(BJ)": 46.4, "r²SCAN-D4": 45.9, "ωB97M(2)": 63.7}, {"member": "Rh(Me-amd)3 (X = Me-amd, N,N'-dimethylacetamidinato)", "note": "The saddle lies below the separate reactants, which first bind to each other. In enthalpy the saddle lies below the separate products, so parting those takes more than this barrier.", "ωB97M-V": -29.4, "PBE0-D3(BJ)": -34.7, "r²SCAN-D4": -38.0, "ωB97M(2)": -28.3}, {"member": "Rh(iPr-amd)3 (X = iPr-amd, N,N'-diisopropylacetamidinato)", "note": "In enthalpy the saddle lies below the separate products, so parting those takes more than this barrier.", "ωB97M-V": 9.8, "PBE0-D3(BJ)": 3.3, "r²SCAN-D4": -3.1, "ωB97M(2)": 11.7}, {"member": "Rh(dmap)3 (X = dmap, 1-dimethylamino-2-propoxo)", "note": "The saddle lies below the separate reactants, which first bind to each other. In enthalpy the saddle lies below the separate products, so parting those takes more than this barrier.", "ωB97M-V": -3.6, "PBE0-D3(BJ)": -13.4, "r²SCAN-D4": -7.7, "ωB97M(2)": 1.3}], "agreement": {"margin": 4.0, "all methods": {"on_each_member's_sign": {"agree": 7, "disagree": 0, "too_close_to_tell": 2}, "on_each_pair's_order": {"agree": 35, "disagree": 0, "too_close_to_tell": 1}}, "PBE0-D3(BJ) against ωB97M-V": {"on_each_member's_sign": {"agree": 7, "disagree": 0, "too_close_to_tell": 2}, "on_each_pair's_order": {"agree": 35, "disagree": 0, "too_close_to_tell": 1}, "mean_difference": -3.77, "mean_absolute_difference_as_percent_of_the_mean_size": 8.7, "mean_absolute_difference_in_changes_between_members_as_percent_of_their_mean_size": 8.4}, "r²SCAN-D4 against ωB97M-V": {"on_each_member's_sign": {"agree": 7, "disagree": 0, "too_close_to_tell": 2}, "on_each_pair's_order": {"agree": 35, "disagree": 0, "too_close_to_tell": 1}, "mean_difference": -2.11, "mean_absolute_difference_as_percent_of_the_mean_size": 13.8, "mean_absolute_difference_in_changes_between_members_as_percent_of_their_mean_size": 14.6}, "ωB97M(2) against ωB97M-V": {"on_each_member's_sign": {"agree": 8, "disagree": 0, "too_close_to_tell": 1}, "on_each_pair's_order": {"agree": 35, "disagree": 0, "too_close_to_tell": 1}, "mean_difference": 6.21, "mean_absolute_difference_as_percent_of_the_mean_size": 9.6, "mean_absolute_difference_in_changes_between_members_as_percent_of_their_mean_size": 5.0}, "CCSD(T) against ωB97M-V": {"on_each_member's_sign": {"agree": 3, "disagree": 0}, "on_each_pair's_order": {"agree": 3, "disagree": 0}, "mean_difference": 0.467, "mean_absolute_difference_as_percent_of_the_mean_size": 2.7, "mean_absolute_difference_in_changes_between_members_as_percent_of_their_mean_size": 3.3}}}]}